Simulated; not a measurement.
{"material": "amorphous SiO₂/largely crystalline HfO₂ with an oxide layer of 50% Ca and 50% Po", "family": "dipole layers between amorphous silica and largely crystalline hafnia", "design": {"dopant": "Ca", "codopant": "Po", "share": 50}, "added_cations_1e14_per_cm2": {"Ca": 3.63, "Po": 3.63}, "method": "Learned potentials made this structure. NEP89 quenched the two films, and PET-MAD relaxed them, and then, with every mass set to 25 u, melted the middle of the stack at 5000 K, held it at 3200 K for 4.5 ps, cooled it to 1400 K in 9 ps and then to 100 K, and relaxed it. r²SCAN at 500 eV (PAW, Γ point, dipole correction) then relaxed it for up to 12 steps, towards 0.12 eV/Å. Atoms tagged 0 stayed where the potentials put them, and those tagged 2 moved as one body. The undoped stacks' and crystalline oxides' values were calculated beforehand in the DFT code, with the same PAW files. A threshold shift is the vacuum step of a blank, which is the same stack with a layer of HfO₂, less this stack's.", "check_against_measurements": "This method missed its check: for six elements, differences between mean shifts were 0.32 V off, where 0.25 was allowed and predicting no change gives 0.44. That supports a large change's direction, and not its size. The other quantities are unchecked. No measured shift was compared for Ca. No measured shift was compared for Po.", "limits": "There is no silicon channel, gate metal or fixed charge, and the layer was put at the interface by hand. The potentials have no explicit long-range electrostatics. PET-MAD's energies favour large dipoles more than r²SCAN's do, so it probably exaggerates differences between layers. The slab's free faces can set its gap. The melt's height is fixed by an assumed volume for each oxide, which the added thickness mostly repeats.", "note": "This is one small glass. Its step scatters from glass to glass by 0.6 to 1.2 V, depending on the layer, so only the mean of many is a prediction. A state's shares are as the DFT code divides it among the atoms, and another division would give other shares.", "zero_of_the_shifts": "The blank only adds HfO₂ to HfO₂, which should shift nothing, yet its vacuum step lies 0.26 ± 0.05 V from that of the stack with no layer, for an unknown cause. So the zero of these shifts is unsure by about that much, and those from the blank were mostly more negative than the measured ones.", "threshold_shift_of_all_cells_V": {"mean": -0.968, "standard_error": 0.074, "cells": 127, "mean_from_the_stack_with_no_layer": -0.707}, "r2SCAN": {"vacuum_step_hafnia_less_silica_eV": -0.614, "slab_gap_eV": 3.17, "highest_filled_state_shares": {"Si": 0.0, "O": 0.95, "Hf": 0.04, "Ca": 0.01, "Po": 0.0}, "lowest_empty_state_shares": {"Si": 0.01, "O": 0.5, "Hf": 0.05, "Ca": 0.02, "Po": 0.42}, "threshold_shift_V": -0.93, "largest_force_left_eV_per_angstrom": 0.064, "dopants": {"Ca": {"effective_coordination_number": 4.82, "oxygen_bond_angstrom": 2.325, "share_of_its_oxygens_on_Si": 0.29, "share_of_its_oxygens_on_Hf": 0.81}, "Po": {"effective_coordination_number": 3.8, "oxygen_bond_angstrom": 2.1, "share_of_its_oxygens_on_Si": 0.43, "share_of_its_oxygens_on_Hf": 0.5}}, "Si_O_Si_bridges": 42, "oxygens_on_one_Si": 12, "O_O_bonds": 0}, "structure_from_the_learned_potentials": {"cell_angstrom": [10.5, 10.5, 29.0], "elements": "Si O Si Si Si O O O O Si O O Si O O O O O Si O O Si O O Si Si O Si O Si O O O O Si O O Si O Si O O O Si Si O Si Si Si O Si O O O Si O O O O O O O O Si O O O O O Si O O Hf O Hf O O O O O O Hf O O O Hf Hf O Hf O O Hf Hf Hf O O Hf O Hf O O Hf Hf Hf O Hf O O O Hf O O Hf Hf Hf O O O O O O Hf O O Hf O O O O O O O O O O Hf O O Hf Hf O O O O O O O Ca O O O Po Ca O Ca Po O Po O Po O O O Ca", "tags": "00001001110001000001110011011001110110111000011011000011100110111100100022121212221221212222211121112112212222112212212112211122222111111211111111111111111111111111", "positions_angstrom": [[8.664, 9.329, 6.178], [10.185, 8.838, 6.117], [7.684, 6.596, 6.031], [7.259, 2.282, 8.457], [7.89, 8.82, 11.428], [2.057, 10.131, 6.099], [5.978, 1.662, 7.663], [2.737, 5.412, 11.076], [4.337, 7.338, 11.961], [2.754, 2.357, 9.054], [9.453, 3.037, 5.184], [3.985, 9.291, 7.574], [4.941, 5.082, 6.204], [0.379, 8.17, 10.595], [10.035, 4.465, 7.433], [1.264, 8.725, 8.163], [8.048, 9.364, 7.698], [1.68, 3.224, 8.23], [7.469, 8.053, 8.498], [10.058, 5.575, 15.826], [3.662, 7.256, 9.419], [0.242, 10.273, 13.682], [6.226, 5.941, 5.688], [8.746, 0.332, 5.568], [5.249, 4.341, 9.106], [3.988, 6.363, 10.742], [8.416, 2.32, 7.342], [8.343, 1.291, 11.174], [4.132, 3.172, 9.346], [5.539, 1.998, 6.118], [4.389, 0.881, 5.847], [0.494, 6.247, 12.28], [2.644, 9.476, 10.488], [7.486, 1.479, 9.815], [3.386, 0.126, 6.888], [2.029, 2.039, 10.486], [0.482, 4.949, 9.888], [2.026, 5.938, 6.052], [8.662, 10.206, 11.201], [4.733, 6.659, 16.105], [6.753, 3.753, 8.979], [6.88, 1.986, 5.195], [7.811, 8.13, 5.43], [4.512, 8.522, 8.876], [0.859, 4.606, 8.347], [9.757, 2.082, 10.926], [0.652, 1.249, 10.869], [1.22, 8.806, 6.541], [1.197, 5.074, 11.337], [5.203, 5.285, 10.441], [9.922, 4.499, 5.804], [8.8, 5.603, 5.409], [1.813, 5.718, 7.653], [5.887, 7.891, 8.357], [0.027, 7.796, 12.118], [5.546, 5.222, 16.088], [6.563, 8.995, 12.331], [4.932, 5.23, 7.808], [3.539, 5.602, 5.586], [0.468, 0.145, 9.702], [0.806, 0.602, 12.356], [0.9, 5.006, 5.288], [5.139, 9.538, 10.044], [1.251, 9.223, 9.705], [7.839, 8.011, 10.044], [8.902, 7.871, 12.344], [4.967, 3.49, 5.894], [1.839, 7.519, 5.799], [0.692, 8.714, 13.288], [8.409, 1.913, 5.771], [7.998, 6.759, 7.646], [3.024, 1.074, 8.132], [6.215, 5.226, 22.29], [7.326, 3.476, 21.999], [4.448, 0.129, 19.564], [10.048, 10.474, 21.802], [0.639, 0.488, 17.532], [7.657, 1.727, 23.813], [3.585, 1.472, 15.513], [4.848, 1.724, 23.765], [10.047, 3.469, 21.798], [3.55, 10.474, 23.388], [6.382, 2.582, 14.861], [2.078, 10.473, 21.996], [7.328, 10.479, 22.0], [1.447, 6.332, 16.365], [0.963, 1.724, 22.279], [3.693, 2.301, 19.437], [0.965, 8.724, 22.281], [2.406, 8.725, 23.811], [2.405, 1.726, 23.805], [8.802, 3.474, 23.386], [0.964, 5.222, 22.28], [9.842, 3.242, 19.727], [6.13, 1.627, 20.101], [7.305, 10.094, 18.327], [6.215, 8.728, 22.288], [1.052, 0.459, 14.915], [2.242, 3.822, 18.887], [7.733, 7.413, 16.773], [4.799, 10.477, 21.806], [4.821, 6.742, 19.699], [0.109, 1.968, 16.329], [8.802, 10.476, 23.388], [7.659, 5.225, 23.816], [7.777, 1.2, 14.681], [10.1, 1.725, 23.758], [4.849, 5.225, 23.764], [2.077, 6.974, 21.998], [6.212, 1.727, 22.289], [4.368, 1.281, 12.551], [7.572, 1.756, 12.509], [3.551, 6.973, 23.39], [3.548, 3.474, 23.389], [0.6, 0.142, 19.495], [10.045, 6.973, 21.798], [4.848, 8.724, 23.761], [5.896, 2.777, 17.704], [2.406, 5.224, 23.81], [0.37, 3.231, 17.911], [7.807, 5.683, 14.365], [8.804, 6.974, 23.389], [7.658, 8.73, 23.815], [1.077, 1.992, 20.189], [5.303, 3.461, 19.57], [6.184, 5.39, 20.095], [4.797, 6.974, 21.805], [10.1, 5.222, 23.755], [4.797, 3.474, 21.806], [2.078, 3.476, 21.993], [10.1, 8.719, 23.757], [4.686, 10.18, 17.608], [1.753, 5.73, 18.123], [8.606, 1.619, 16.614], [2.606, 10.254, 19.201], [6.237, 9.057, 17.064], [0.675, 4.834, 20.141], [7.327, 6.978, 22.005], [7.573, 1.544, 18.411], [4.715, 3.153, 16.039], [4.029, 3.687, 14.062], [9.263, 1.271, 19.447], [3.249, 6.475, 15.559], [0.659, 8.806, 20.205], [4.884, 7.199, 17.695], [9.45, 2.477, 14.508], [5.475, 7.87, 15.351], [0.274, 6.92, 19.337], [3.752, 4.997, 19.657], [5.332, 8.715, 20.012], [1.158, 3.504, 15.139], [2.803, 2.09, 13.723], [7.525, 8.128, 14.32], [1.049, 3.801, 12.317], [5.785, 3.149, 12.747], [7.82, 5.448, 16.337], [1.113, 8.084, 16.941], [4.354, 9.47, 11.892], [6.894, 10.094, 15.484], [10.166, 4.314, 13.977], [9.168, 10.254, 13.978], [8.035, 3.543, 19.061], [3.217, 3.722, 17.178], [2.479, 9.939, 16.763]]}, "structure_after_r2SCAN": {"cell_angstrom": [10.5, 10.5, 29.0], "elements": "Si O Si Si Si O O O O Si O O Si O O O O O Si O O Si O O Si Si O Si O Si O O O O Si O O Si O Si O O O Si Si O Si Si Si O Si O O O Si O O O O O O O O Si O O O O O Si O O Hf O Hf O O O O O O Hf O O O Hf Hf O Hf O O Hf Hf Hf O O Hf O Hf O O Hf Hf Hf O Hf O O O Hf O O Hf Hf Hf O O O O O O Hf O O Hf O O O O O O O O O O Hf O O Hf Hf O O O O O O O Ca O O O Po Ca O Ca Po O Po O Po O O O Ca", "tags": "00001001110001000001110011011001110110111000011011000011100110111100100022121212221221212222211121112112212222112212212112211122222111111211111111111111111111111111", "positions_angstrom": [[8.664, 9.329, 6.178], [10.185, 8.838, 6.117], [7.684, 6.596, 6.031], [7.259, 2.282, 8.457], [7.904, 8.802, 11.42], [2.057, 10.131, 6.099], [5.978, 1.662, 7.663], [2.752, 5.4, 11.032], [4.353, 7.316, 11.966], [2.758, 2.358, 9.051], [9.453, 3.037, 5.184], [3.985, 9.291, 7.574], [4.941, 5.082, 6.204], [0.344, 8.145, 10.549], [10.035, 4.465, 7.433], [1.264, 8.725, 8.163], [8.048, 9.364, 7.698], [1.68, 3.224, 8.23], [7.469, 8.053, 8.498], [10.114, 5.459, 15.651], [3.665, 7.261, 9.425], [0.246, 10.224, 13.635], [6.226, 5.941, 5.688], [8.746, 0.332, 5.568], [5.253, 4.342, 9.103], [4.006, 6.361, 10.745], [8.416, 2.32, 7.342], [8.351, 1.252, 11.146], [4.137, 3.17, 9.341], [5.539, 1.998, 6.118], [4.389, 0.881, 5.847], [0.513, 6.225, 12.257], [2.601, 9.447, 10.545], [7.49, 1.454, 9.795], [3.386, 0.126, 6.888], [2.033, 2.019, 10.475], [0.477, 4.942, 9.884], [2.026, 5.938, 6.052], [8.694, 10.174, 11.163], [4.756, 6.523, 16.037], [6.757, 3.749, 8.977], [6.88, 1.986, 5.195], [7.811, 8.13, 5.43], [4.512, 8.522, 8.876], [0.859, 4.606, 8.347], [9.753, 2.073, 10.912], [0.649, 1.235, 10.843], [1.22, 8.806, 6.541], [1.224, 5.058, 11.323], [5.22, 5.29, 10.428], [9.922, 4.499, 5.804], [8.8, 5.603, 5.409], [1.813, 5.718, 7.653], [5.887, 7.891, 8.357], [0.03, 7.762, 12.075], [5.595, 5.087, 16.051], [6.577, 9.003, 12.308], [4.932, 5.23, 7.808], [3.539, 5.602, 5.586], [0.462, 0.138, 9.673], [0.793, 0.591, 12.329], [0.9, 5.006, 5.288], [5.094, 9.57, 10.029], [1.245, 9.214, 9.707], [7.837, 7.991, 10.04], [8.909, 7.834, 12.323], [4.967, 3.49, 5.894], [1.839, 7.519, 5.799], [0.721, 8.686, 13.218], [8.409, 1.913, 5.771], [7.998, 6.759, 7.646], [3.024, 1.074, 8.132], [6.215, 5.088, 22.199], [7.327, 3.338, 21.909], [4.422, 0.014, 19.517], [10.048, 10.336, 21.711], [0.629, 0.393, 17.464], [7.658, 1.589, 23.723], [3.588, 1.346, 15.422], [4.849, 1.585, 23.675], [10.047, 3.331, 21.707], [3.551, 10.335, 23.298], [6.352, 2.476, 14.798], [2.079, 10.334, 21.906], [7.328, 10.34, 21.91], [1.474, 6.244, 16.259], [0.963, 1.585, 22.188], [3.684, 2.19, 19.363], [0.965, 8.585, 22.191], [2.407, 8.586, 23.721], [2.406, 1.588, 23.714], [8.803, 3.335, 23.296], [0.965, 5.084, 22.189], [9.81, 3.103, 19.655], [6.113, 1.469, 20.001], [7.41, 9.894, 18.234], [6.216, 8.589, 22.197], [1.062, 0.405, 14.854], [2.22, 3.706, 18.822], [7.757, 7.214, 16.708], [4.799, 10.338, 21.715], [4.81, 6.615, 19.626], [0.064, 1.862, 16.286], [8.802, 10.338, 23.298], [7.66, 5.086, 23.725], [7.74, 1.086, 14.652], [10.101, 1.586, 23.668], [4.849, 5.087, 23.674], [2.077, 6.835, 21.907], [6.213, 1.588, 22.198], [4.33, 1.172, 12.464], [7.566, 1.686, 12.475], [3.552, 6.834, 23.299], [3.549, 3.335, 23.298], [0.592, 0.0, 19.425], [10.046, 6.834, 21.707], [4.849, 8.585, 23.671], [5.869, 2.634, 17.626], [2.406, 5.085, 23.72], [0.316, 3.144, 17.819], [7.795, 5.56, 14.263], [8.805, 6.836, 23.299], [7.659, 8.592, 23.725], [1.064, 1.871, 20.083], [5.304, 3.338, 19.499], [6.18, 5.271, 19.989], [4.798, 6.836, 21.714], [10.101, 5.084, 23.664], [4.798, 3.336, 21.716], [2.078, 3.337, 21.903], [10.101, 8.581, 23.667], [4.737, 10.094, 17.569], [1.682, 5.65, 18.033], [8.575, 1.454, 16.559], [2.593, 10.146, 19.097], [6.24, 8.916, 17.042], [0.669, 4.697, 20.055], [7.327, 6.839, 21.914], [7.558, 1.362, 18.365], [4.698, 3.027, 15.992], [4.009, 3.606, 13.999], [9.245, 1.136, 19.379], [3.292, 6.266, 15.478], [0.682, 8.649, 20.095], [4.886, 7.082, 17.611], [9.359, 2.448, 14.514], [5.5, 7.724, 15.275], [0.154, 6.766, 19.296], [3.739, 4.882, 19.534], [5.339, 8.589, 19.901], [1.16, 3.322, 15.012], [2.768, 2.04, 13.695], [7.52, 8.012, 14.283], [1.1, 3.784, 12.289], [5.753, 3.042, 12.694], [7.799, 5.285, 16.209], [1.193, 8.032, 16.7], [4.354, 9.463, 11.884], [6.879, 9.961, 15.44], [10.151, 4.197, 13.908], [9.176, 10.199, 13.933], [7.995, 3.384, 18.992], [3.169, 3.585, 17.088], [2.508, 9.893, 16.7]]}, "run_times": ["melt and quench of 2 cells with the learned potential PET-MAD, 64 runs (164 atoms): 1,978 to 8,835 s each on 4 vCPUs (AMD EPYC, Intel Xeon).", "r²SCAN relaxation, 127 runs (164 atoms): 495 to 2,556 s each on 16 vCPUs (AMD EPYC, Intel Xeon).", "HSE06 single point, 4 runs (164 atoms): 1,406 to 2,789 s each on 16 vCPUs (Intel Xeon)."]}